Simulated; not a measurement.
{"formula": "CdBrCl", "space_group": "R3m", "property": "electric field gradients and quadrupole couplings", "method": {"name": "r²SCAN+rVV10", "program": "dft", "known_error": "In our tests on 74 crystals, 83 quadrupole couplings of various elements lay typically 10% from the measured ones, and within 25% four times in five, though small ones can be far off."}, "notes": ["The gradients are for atoms at rest. Vzz is the tensor's principal value of largest size. A coupling is the size of eQVzz/h, for the isotope's tabulated quadrupole moment Q (Stone, IAEA, INDC(NDS)-0833, 2021).", "The remaining notes are on the crystal's structure and ground state.", "The gap of a halide in r²SCAN+rVV10 is typically 25 to 35% too narrow, by our tests."], "values": {"sites": {"Cd": {"Vzz_1e21_V_per_m2": 1.43, "asymmetry": 0.0}, "Br": {"Vzz_1e21_V_per_m2": -1.41, "asymmetry": 0.0, "isotope": "79Br", "quadrupole_coupling_size_MHz": 10.5, "highest_NQR_line_MHz": 5.24}, "Cl": {"Vzz_1e21_V_per_m2": -4.18, "asymmetry": 0.0, "Vzz_axis": "along c", "isotope": "35Cl", "quadrupole_coupling_size_MHz": 8.26, "highest_NQR_line_MHz": 4.13}}}, "structure": {"cell": {"a": 3.91, "c": 18.154}, "sites": [["Cd", "3a", 0, 0, 0], ["Br", "3a", 0, 0, 0.2456], ["Cl", "3a", 0, 0, 0.7441]], "relaxed_in": "r²SCAN+rVV10", "starting_structure": "a calculated one from the Alexandria database"}, "ground_state": {"method": "r²SCAN+rVV10", "program": "dft", "energy_above_hull_meV_per_atom": 6, "magnetic_order": "none"}, "notes_on_the_results": {"notes": ["By Löwdin's projections, Cl's p orbital along the axis of Vzz holds 1.91 electrons, and the two across it 1.87 each on average. These counts move charge from anions to cations, so they compare only between sites with like neighbours, and to about 0.03 electron. In our tests an imbalance of under 0.2 electron followed the gradient poorly."]}, "run_times": {"this_property": ["r²SCAN+rVV10 single point with electric field gradients (3 atoms, 500 k-points): 7 s on 4 vCPUs (Intel Xeon).", "r²SCAN+rVV10 single point (3 atoms, 500 k-points): 9 s on 4 vCPUs (Intel Xeon).", "Together these used 64 vCPU-seconds."]}}